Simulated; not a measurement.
{"formula": "K3Ce2PuTe6", "space_group": "C2/m", "property": "relaxed structure and formation energy", "method": {"name": "r²SCAN+rVV10", "program": "dft", "known_error": "On compounds of Pa to Cm in our tests, with or without rVV10, it missed over 50 measured formation enthalpies by 0.07 to 0.08 eV per atom and 147 volumes by 2.2% on average."}, "notes": ["A learned potential took the relaxation's first steps, and DFT finished it. No distortion of lower symmetry was looked for, except any that an order of spins or orbitals brings, so the crystal may be unstable against one.", "The values with spin–orbit coupling rest on a further run, with no atom moved and the spins started along c. All the others leave it out. With Pa to Cm we haven't tested the coupling's effect on the formation energy against measurement, and it can differ much between functionals and between programs.", "The hull is built from a list of measured and predicted phases of these elements, in the same method. Most of those were relaxed by a learned potential and then loosely by DFT, which in a few left the potential's cell as it was.", "In our tests the cohesive energies of Th to Cm missed by up to 1 eV per atom.", "The density takes Pu's mass number as 244.", "A label such as K1 counts that element's sites, in the structure's order.", "The formation energy is relative to bcc K, fcc Ce, distorted δ-Pu (not its usual form, antiferromagnetic in r²SCAN+rVV10, unlike the real metal) and trigonal Te.", "Our list of phases has no other structure of this formula, so none was compared.", "r²SCAN leaves the 4f electron of trivalent Ce at the Fermi level, which can make an insulator a metal. A partly filled 4f shell has several states in r²SCAN, and a calculation can end in one that is up to 0.1 eV per atom above the lowest.", "A partly filled 5f shell has several states in r²SCAN, and a calculation can end in one that is up to 0.1 eV per atom above the lowest, with another gap and another ranking of the magnetic orders.", "The moments on plutonium are the spins alone, without the orbital moment, which opposes the spin and is usually as large or larger. The real moments on plutonium, and their order, may be quite different, or they may vanish. With five 5f electrons plutonium's real moment is about 1 μB at most, and with six it is zero, so a larger spin here doesn't mean a larger real moment.", "Plutonium has no stable isotope, so this crystal is radioactive.", "Beside the open 4f shell of trivalent Ce, Eu or Yb, the gap in r²SCAN+rVV10 usually opens at the 4f levels, and was 4 to 8 times too narrow in our tests on five oxides.", "r²SCAN+rVV10 can choose the wrong magnetic order, or give one to a crystal that really has none.", "The moment on Ce is the spin alone, without the orbital moment, which opposes the spin and is usually larger."], "caution": "Some of these results are doubtful; see the notes after them.", "structure": {"cell": {"a": 8.023, "b": 13.858, "c": 8.489, "beta": 108.35}, "sites": [["K", "2a", 0, 0, 0], ["K", "4g", 0, 0.332, 0], ["Ce", "4h", 0, 0.1665, 0.5], ["Pu", "2d", 0, 0.5, 0.5], ["Te", "4i", 0.2427, 0, 0.7177], ["Te", "8j", 0.2372, 0.3355, 0.7169]], "relaxed_in": "r²SCAN+rVV10", "before_relaxation": {"source": "a calculated one from the Alexandria database", "space_group": "C2/m", "cell": {"a": 8.019, "b": 13.891, "c": 8.626, "beta": 108.05}, "sites": [["K", "2a", 0, 0, 0], ["K", "4g", 0, 0.3335, 0], ["Ce", "4h", 0, 0.1666, 0.5], ["Pu", "2d", 0, 0.5, 0.5], ["Te", "4i", 0.2374, 0, 0.712], ["Te", "8j", 0.2372, 0.3334, 0.7118]]}}, "values": {"formation_energy_eV_per_atom": -1.598, "energy_above_hull_meV_per_atom": 0, "cohesive_energy_eV_per_atom": 4.11, "band_gap_eV": 0.45, "gap_is_direct": true, "least_direct_gap_eV": 0.45, "density_g_per_cm3": 5.22, "volume_Å3_per_atom": 37.33, "magnetic_order": "ferromagnetic", "kind_of_order_is_decided_in_this_method": false, "net_moment_μB_per_formula_unit": 7.0, "formation_energy_with_spin_orbit_eV_per_atom": -1.583, "band_gap_with_spin_orbit_eV": 0.52, "dimensions_of_bonding": 3, "is_polar": false, "nearest_neighbours_Å": {"Pu–Te": 3.16, "Ce–Te": 3.2, "K–Te": 3.5}, "neighbours": {"K1": "6 Te (4 at 3.50 and 2 at 3.53 Å) [KTe₆ octahedron, angles 81 to 99°]", "K2": "6 Te (2 at 3.50, 2 at 3.51 and 2 at 3.52 Å) [KTe₆ octahedron, angles 82 to 98°]", "Ce": "6 Te (2 at 3.20 and 4 at 3.21 Å) [CeTe₆ octahedron, angles 86 to 93°]", "Pu": "6 Te (4 at 3.16 and 2 at 3.17 Å) [PuTe₆ octahedron]", "Te1": "1 Pu at 3.17 Å, 2 Ce at 3.20 Å and 3 K (2 at 3.51 and 1 at 3.53 Å)", "Te2": "1 Pu at 3.16 Å, 2 Ce at 3.21 Å and 3 K (2 at 3.50 and 1 at 3.52 Å)"}, "lowest_mixture_of_other_formulas": [{"formula": "KCeTe2", "space_group": "R-3m", "share_of_atoms": 0.667, "formation_energy_eV_per_atom": -1.666, "structure_is_by_analogy": true}, {"formula": "KPuTe2", "space_group": "R-3m", "share_of_atoms": 0.333, "formation_energy_eV_per_atom": -1.457, "structure_is_from": "Alexandria"}], "energy_above_that_mixture_meV_per_atom": -1}, "notes_on_the_results": {"notes": ["Through its 6 Te, Ce shares edges with 3 Ce and 3 Pu. Through its 6 Te, Pu shares edges with 6 Ce. That count leaves out K.", "The magnetic order is undecided, since the lowest states are too close to rank with confidence.", "The band gap is direct, at a point near k = (0.04, 0.58, −0.21). Both edges of the gap belong to the majority spin. The valence bands are as high at Γ, to within 0.01 eV. Here k is in the reciprocal axes of the conventional cell.", "Spin–orbit coupling changes the gap by at most a third, and on average narrows the direct gaps by under a third of the least one, so the bands are taken not to be inverted by it."]}, "run_times": {"relaxation_and_ground_state": ["The learned potential PET-OMat, first guess at the structure, which DFT may not use (12 atoms): 13 s on 4 vCPUs (Intel Xeon).", "r²SCAN+rVV10 single point (12 atoms, 3×3×3 k-mesh, spin-polarised): 6.8 min on 4 vCPUs (Intel Xeon).", "r²SCAN+rVV10 single point, 17 runs (spin-polarised): from 63 s (12 atoms, 45 k-points, light settings) to 43 min (48 atoms, 15 k-points, light settings) on 16 vCPUs, summing to 2.8 h.", "r²SCAN+rVV10 single point (24 atoms, 48 k-points, spin-polarised): 30 min on 32 vCPUs (Intel Xeon).", "r²SCAN+rVV10 relaxation, with its SCF unconverged, 2 runs (spin-polarised): 6.8 min (12 atoms, 45 k-points, 4 steps) and 13 min (24 atoms, 72 k-points) on 16 vCPUs (Intel Xeon).", "r²SCAN+rVV10 relaxation, 5 runs (spin-polarised): from 4.7 min (12 atoms, 100 k-points, 2 steps) to 21 min (24 atoms, 72 k-points, 3 steps) on 16 vCPUs (Intel Xeon), summing to 51 min.", "r²SCAN+rVV10 relaxation, 2 runs (24 atoms, spin-polarised, 4 steps): 49 min (48 k-points) and 71 min (72 k-points) on 32 vCPUs (Intel Xeon).", "r²SCAN+rVV10 single point, with its SCF unconverged (48 atoms, 15 k-points, spin-polarised, light settings): 8.0 min on 16 vCPUs (Intel Xeon).", "r²SCAN+rVV10 single point with band energies, 3 runs (12 atoms, spin-polarised): from 1.8 min (3×3×3 k-mesh, bands at 18 k-points) to 3.6 min (144 k-points, bands at 50 k-points) on 16 vCPUs, summing to 7.3 min.", "r²SCAN+rVV10+SOC single point with band energies, 2 runs (12 atoms, 3×3×3 k-mesh): 11 min (bands at 18 k-points) and 31 min (with a search for the band edges over many further k-points) on 16 vCPUs (Intel Xeon).", "Together these used 159 vCPU-hours."]}}